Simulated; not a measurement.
{"formula": "V2Se9", "space_group": "C2/c", "property": "band gap", "method": {"name": "HSE06, without phonons or spin–orbit coupling", "program": "dft", "known_error": "In our tests on 44 magnetic insulators of 3d metals, HSE06 missed the measured gap, mostly an edge of absorption, by 0.7 eV on average, and was usually too wide."}, "notes": ["Whether the gap is direct is judged in the zone of the magnetic cell, which is twice as large as the crystal's primitive cell and folds its bands.", "HSE06 can open a false gap in a magnetic chalcogenide, pnictide or intermetallic compound of V, Cr, Fe, Co or Ni that is really a metal, or make a real gap far too wide: in one of our tests three times the measured one.", "The remaining notes are on the crystal's structure and ground state.", "r²SCAN+rVV10 can choose the wrong magnetic order, or give one to a crystal that really has none."], "structure": {"cell": {"a": 10.705, "b": 12.461, "c": 8.146, "beta": 94.73}, "sites": [["V", "8f", 0.126, 0.2328, 0.4117], ["Se", "4e", 0, 0.0852, 0.25], ["Se", "8f", 0.0599, 0.1512, 0.9609], ["Se", "8f", 0.1011, 0.3109, 0.1093], ["Se", "8f", 0.1658, 0.341, 0.676], ["Se", "8f", 0.2396, 0.4139, 0.4441]], "relaxed_in": "r²SCAN+rVV10", "starting_structure": "a guess, made by putting other elements into another crystal's structure, and relaxing or resizing it with learned potentials"}, "values": {"band_gap_eV": 1.63, "gap_type": "indirect", "least_direct_gap_eV": 1.75}, "ground_state": {"method": "r²SCAN+rVV10", "program": "dft", "energy_above_hull_meV_per_atom": 0, "band_gap_eV": 0.89, "magnetic_order": "antiferromagnetic"}, "notes_on_the_results": {"notes": ["The remaining notes are on the crystal's structure and ground state.", "The crystal's relaxation began in space group P-1 with 22 atoms in the primitive cell, and ended within 0.03 Å of the higher symmetry of space group C2/c."]}, "run_times": {"this_property": ["HSE06 single point with band energies (44 atoms, 4 k-points, bands at 3 k-points, spin-polarised): 2.6 min on 32 vCPUs (AMD EPYC)."]}}